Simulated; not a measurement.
{"formula": "CaMgIn", "space_group": "Pnma", "property": "relaxed structure and formation energy", "method": {"name": "r²SCAN", "program": "dft", "known_error": "On alloys and other crystals with few anions or none in our tests, it missed measured formation enthalpies by 0.05 eV per atom and volumes by 1.5% on average. Its competing phases and elements may have used any of our builds. Put on one zero, their energies agreed within 0.13 meV per atom in nine of ten, but about one magnetic run in fifty ended in another state."}, "notes": ["A learned potential took the relaxation's first steps, and DFT finished it. No distortion of lower symmetry was looked for, except any that an order of spins or orbitals brings, so the crystal may be unstable against one.", "The hull is built from a list of measured and predicted phases of these elements, in the same method. Most of those were relaxed by a learned potential and then loosely by DFT, which in a few left the potential's cell as it was.", "The states at the Fermi level are averaged over about 0.1 eV.", "The formation energy is relative to fcc Ca, hcp Mg and tetragonal In."], "caution": "Some of these results are doubtful; see the notes after them.", "values": {"formation_energy_eV_per_atom": -0.413, "energy_above_hull_meV_per_atom": 6, "cohesive_energy_eV_per_atom": 2.48, "band_gap_eV": 0.0, "states_at_fermi_level_per_eV_per_atom": 0.57, "unenhanced_sommerfeld_coefficient_mJ_per_K2_per_mol_of_atoms": 1.35, "density_g_per_cm3": 3.61, "volume_Å3_per_atom": 27.5, "magnetic_order": "none", "dimensions_of_bonding": 3, "is_polar": false, "nearest_neighbours_Å": {"Mg–In": 2.92, "Ca–In": 3.37}, "neighbours": {"Ca": "5 In (3 at 3.37 and 2 at 3.39 Å), 6 Mg at 3.47 to 3.68 Å and 2 Ca at 4.00 Å", "Mg": "4 In (2 at 2.92, 1 at 2.98 and 1 at 3.02 Å), 6 Ca at 3.47 to 3.68 Å and 2 Mg at 3.68 Å", "In": "4 Mg (2 at 2.92, 1 at 2.98 and 1 at 3.02 Å) and 5 Ca (3 at 3.37 and 2 at 3.39 Å)"}, "lowest_mixture_of_other_formulas": [{"formula": "Ca3Mg7In4", "space_group": "C2/m", "share_of_atoms": 0.467, "formation_energy_eV_per_atom": -0.296, "structure_is_from": "Alexandria"}, {"formula": "CaIn", "space_group": "I4/mmm", "share_of_atoms": 0.333, "formation_energy_eV_per_atom": -0.586, "structure_is_from": "the Materials Project"}, {"formula": "Ca2Mg3In", "space_group": "P6_3/mmc", "share_of_atoms": 0.2, "formation_energy_eV_per_atom": -0.287, "structure_is_from": "our own calculations"}], "energy_above_that_mixture_meV_per_atom": -22}, "structure": {"cell": {"a": 7.741, "b": 4.85, "c": 8.791}, "sites": [["Ca", "4c", 0.0117, 0.25, 0.1935], ["Mg", "4c", 0.1623, 0.25, 0.5655], ["In", "4c", 0.2761, 0.25, 0.8888]], "relaxed_in": "r²SCAN", "before_relaxation": {"source": "a calculated one from the Alexandria database", "space_group": "Pnma", "cell": {"a": 7.758, "b": 4.866, "c": 8.842}, "sites": [["Ca", "4c", 0.013, 0.25, 0.1914], ["Mg", "4c", 0.1612, 0.25, 0.5628], ["In", "4c", 0.2743, 0.25, 0.8851]]}}, "notes_on_the_results": {"notes": ["The crystal lies 6 meV per atom above another structure of this formula, one from OQMD in space group P-62m. That structure has a formation energy of −0.419 eV per atom and 27.2 Å³ per atom, and is listed with 9 atoms in its primitive cell. On its own mesh of k-points, that structure's gap is zero in r²SCAN.", "No lower state came from starting with parallel or opposed spins."]}, "run_times": {"relaxation_and_ground_state": ["The learned potential PET-MAD, first guess at the structure, which DFT may not use (12 atoms): 12 s on 4 vCPUs (AMD EPYC).", "r²SCAN single point, 7 runs (12 atoms): from 25 s (108 k-points, light settings) to 83 s (108 k-points, spin-polarised, light settings) on 4 vCPUs (Intel Xeon), summing to 5.7 min.", "r²SCAN single point, 4 runs: from 7 s (12 atoms, 280 k-points) to 38 s (24 atoms, 48 k-points, spin-polarised, light settings) on 16 vCPUs, summing to 76 s.", "r²SCAN relaxation, 2 runs (12 atoms): 11 s (128 k-points, 6 steps) and 37 s (280 k-points, 5 steps) on 16 vCPUs.", "r²SCAN single point with band energies (12 atoms, 144 k-points, bands at 156 k-points): 14 s on 16 vCPUs (Intel Xeon).", "Together these used 60 vCPU-minutes."]}}